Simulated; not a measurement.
{"formula": "InF3", "space_group": "R-3c", "property": "point defect", "of": {"defect": "Sm on In's site"}, "method": {"name": "r²SCAN supercell at one k-point, searched from several starting structures in PBEsol, relaxed in VASP, given its energies by single points in our DFT code, corrected for its size, and set against HSE06's band edges, with the 4f electrons of Sm held in the core, as many as Sm³⁺ has", "program": "VASP 6.6.1 for the supercells' structures, with our DFT code for their energies, our DFT code for the band edges and the permittivity, and pydefect 0.10.1 for the correction", "known_error": "This sort of defect wasn't checked systematically, but donors' levels deeper than 0.1 eV were 0.4 eV from measured ones on average, and anion vacancies' 0.6 eV; any level at which the 4f shell of Sm gains or loses an electron is missing, and so is any charge that needs one, and localised holes were up to 0.8 eV too deep; formation energies were 0.5 eV off for Schottky and Frenkel pairs, nearly all in halides, and a like calculation of neutral oxygen vacancies was 0.8 eV off. All those tests but the oxygen vacancies' had VASP's energies for the supercells, and not our DFT code's. The cells weren't relaxed again in our DFT code, which would usually change the energies only slightly. A capture's relaxation and emission peak are more sensitive to that."}, "notes": ["Charges from +2 to −2 were calculated, in a supercell of 64 atoms whose images lie 10.6 Å apart. There, at one mean-value k-point, away from Γ, VASP relaxed 16 defect structures with PBEsol, and then, with r²SCAN, the best at each charge that the defect held. A relaxation stops, often at its first step in the second functional, once it is predicted to gain under 4 meV more in the first or 8 meV in the second, and that gain is counted. One that runs out of steps may have up to 50 meV left. The size correction (after Kumagai and Oba) uses a static permittivity of 5.8 to 6.5 by axis.", "The competing phases have Sm only as trivalent, so a real phase with another valence could raise the defect's least cost.", "The 4f electrons of Sm are held in the core, so any band edge, level or trapping that they would bring is left out.", "An electron that might trap itself beside it wasn't sought. Only the nearest neighbours are listed, so longer bonds may be left out. HSE06 often makes so wide a gap too narrow, by a few tenths of an eV or, in the widest, by over 2 eV, so levels may lie further from one edge or both than is given, and one just inside the true gap may be missed. The edges' error also passes into the formation energies of charged states, and of those with a shallow or localised carrier.", "The remaining notes are on the crystal's structure and ground state.", "The gap of a halide in r²SCAN is typically 25 to 35% too narrow, by our tests."], "caution": "Some of these results are doubtful; see the notes after them.", "structure": {"cell": {"a": 5.294, "c": 14.604}, "sites": [["In", "6b", 0, 0, 0], ["F", "18e", 0.3667, 0, 0.25]], "relaxed_in": "r²SCAN", "starting_structure": "a measured one from the Crystallography Open Database"}, "values": {"host_band_gap_eV": 6.45, "stable_charges": [1, 0], "transition_levels": [{"charges": "+1/0", "above_valence_band_eV": 1.95, "below_conduction_band_eV": 4.51, "kind": "hole localised at the defect"}], "formation_energy_with_fermi_level_at_valence_band_top_eV": {"+1": -1.07, "0": 0.87}, "formation_energy_with_fermi_level_in_mid_gap_eV": 0.87, "growth_for_these_energies": {"favours_the_defect": "most", "chemical_potentials_from_elements_at_0_K_eV": {"Sm": -6.79, "In": -0.05}, "in_equilibrium_with": ["solid SmF₃ from the Materials Project"]}, "unpaired_electrons_outside_4f_shells": {"+1": 1, "0": 0}, "capture_of_a_carrier": {"charge_before": 1, "captures": "electron", "zero_phonon_line_eV": 4.51, "relaxation_energy_eV": 2.26, "mean_phonon_energy_meV": 30, "huang_rhys_factor": 76.4, "classical_barrier_to_nonradiative_capture_eV": 0.56, "emission_peak_if_radiative_eV": 2.25, "emission_width_at_300_K_eV": 0.85}}, "ground_state": {"method": "r²SCAN", "program": "our DFT code", "energy_above_hull_meV_per_atom": 0, "magnetic_order": "none"}, "notes_on_the_results": {"notes": ["Aligned by the mean electrostatic potential, HSE06's valence-band top lies 0.97 eV below r²SCAN's, and its conduction-band bottom 0.35 eV above r²SCAN's, whose gap is 5.13 eV with the supercell's settings. Unless it is said below, a deep level stays put while those edges move, so its depth changes by that edge's shift.", "The formation energies and levels are from single points in our DFT code with r²SCAN, at the same k-point, on the structures that VASP relaxed: the perfect cell's and the defect's at charges of +2 and 0, and also as the trapped hole distorts it. The elements' energies are our DFT code's too, as the chemical potentials are. The structures, the spins, the orbitals that decide which states count and the relaxation that follows a capture are VASP's. So are r²SCAN's own gap and band edges above, and the energy by which the perfect crystal traps a carrier, which therefore compares only roughly with the energies here. Any other structure's energy is VASP's, plus the two codes' difference at the nearest of those charges. Our DFT code holds the 4f electrons of Sm in the core too, with an f projector that was set by agreement with VASP.", "At the level (+1/0) the hole is localised on a single F (one with 1 In and 1 Sm neighbours). Its energy is taken from the orbital that it empties, in the distorted cell with that orbital filled, since r²SCAN would spread it out, and moves with the valence-band top from r²SCAN to HSE06.", "At a charge of 0, it has 6 F at 2.24 Å, where In had 6 F at 2.08 Å. At a charge of +1 the defect has the localised hole. 95% of its orbital is on one F. The F's bond to In, of 2.05 Å, lengthens by 0.34 Å, and its bond to Sm, of 2.24 Å, lengthens by 0.46 Å. The F moves 0.31 Å relative to those neighbours.", "At a charge of +1 the defect can capture an electron from the conduction-band bottom, which frees 4.51 eV. The atoms then move, by 7.6 amu^½ Å in mass-weighted distance, and give 2.26 eV to phonons, so the emission peaks at 2.25 eV. Of that relaxation, 0.54 eV is the correction for the cell's size, mostly for the ions' polarisation beyond it. The motion and its forces are only those within the cell. By the forces that set off that motion, the phonons' mean energy is 30 meV, and so the Huang–Rhys factor is 76. That makes the band 0.61 eV wide at half its height in the cold, and 0.85 eV at 300 K. The two states' parabolas cross 0.56 eV up, which is the classical barrier to capture without light. Any error in HSE06's gap passes into these energies. Stiff modes rule the phonons' mean energy, so the Huang–Rhys factor is a lower bound. This isn't the light of a transition within Sm's own d or f shells, which wasn't calculated. In our tests in GaN, this method's emission peaks were 0.15 to 0.9 eV too low.", "By this method a hole also traps itself in the perfect crystal, by 1.75 eV, so no more than the rest of its depth binds it to the defect.", "With the Fermi level at the valence-band top, the formation energy is 0.28 eV at a charge of +2. By these runs that charge is never stable, and in a larger cell the defect may not keep it.", "F₂ is taken as no richer than at 1000 K and 1 bar, and all else is at 0 K. With the Fermi level less than 1.07 eV above the valence-band top its energy is below zero, so it would form until it had pushed the Fermi level back."]}, "run_times": {"this_property": ["Our DFT code, r²SCAN single point (8 atoms, 108 k-points): 9 s on 4 vCPUs (Intel Xeon Platinum 8375C).", "Our DFT code, HSE06 single point with band energies (8 atoms, 50 k-points, bands at 2 k-points): 12 s on 16 vCPUs (AMD EPYC).", "Our DFT code, r²SCAN single point with band energies (8 atoms, 196 k-points, bands at 4 k-points): 7 s on 4 vCPUs (AMD EPYC).", "Our DFT code, r²SCAN DFPT Γ-point phonons, permittivity and Born charges with their ground state (8 atoms, 108 k-points, further k-points of its own for the field's response): 16 s on 16 vCPUs (AMD EPYC).", "pydefect, finite-size charge corrections, 19 runs: 2 to 3 s each on 4 vCPUs, summing to 51 s.", "Our DFT code, r²SCAN single point, 3 runs (64 atoms, 1 k-point): from 15 s (charged cell) to 17 s on 16 vCPUs (Intel Xeon), summing to 48 s.", "Our DFT code, r²SCAN single point (64 atoms, 1 k-point): 11 s on 4 vCPUs (Intel Xeon).", "Our DFT code, r²SCAN single point with band energies (8 atoms, 196 k-points, bands at 18 k-points): 8 s on 4 vCPUs (Intel Xeon).", "Its runs, timed or not, include those on the perfect crystal, and any on an element, but not those behind its hull of competing phases."]}}